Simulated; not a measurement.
{"formula": "YAlTeO6", "space_group": "P-31c", "property": "spin–orbit splittings at the band edges", "method": {"name": "r²SCAN with spin–orbit coupling", "program": "dft", "known_error": "In our tests on 11 semiconductors with no atom heavier than tellurium, r²SCAN's split-off energies were typically 5% under the measured ones (in Carrier and Wei, arXiv:cond-mat/0403409), while its gaps are usually too narrow, and its spin splittings have had only one test against measurement (Sakano et al., arXiv:1205.3005)."}, "notes": ["The bands, and so the gap, were made self-consistent with spin–orbit coupling, with no atom moved.", "The crystal has an inversion, which with time reversal keeps every level twofold, so no band's spins are split.", "Coordinates of k are in the reciprocal axes of the conventional cell.", "The remaining notes are on the crystal's structure and ground state.", "The gap in r²SCAN is typically 20 to 30% too narrow, by our tests."], "structure": {"cell": {"a": 5.017, "c": 9.79}, "sites": [["Y", "2b", 0, 0, 0], ["Al", "2c", "1/3", "2/3", 0.25], ["Te", "2d", "2/3", "1/3", 0.25], ["O", "12i", 0.002, 0.3666, 0.1421]], "relaxed_in": "r²SCAN", "starting_structure": "a calculated one from the Alexandria database"}, "values": {"r²SCAN_gap_without_the_coupling_eV": 4.48, "r²SCAN_gap_with_the_coupling_eV": 4.49, "valence_top_at": "near k = (0.2, 0.2, 0.05)", "conduction_bottom_at": "Γ", "valence_spin_splitting_meV": 0, "valence_spin_splitting_coefficient_α_eV_Å": 0, "conduction_spin_splitting_meV": 0, "conduction_spin_splitting_coefficient_α_eV_Å": 0}, "ground_state": {"method": "r²SCAN", "program": "dft", "energy_above_hull_meV_per_atom": 0, "magnetic_order": "none"}, "notes_on_the_results": {"notes": ["Without the coupling, neither edge is a threefold level that lies clear of the other bands, so no split-off energy is given."]}, "run_times": {"this_property": ["r²SCAN+SOC single point with band energies (18 atoms, 48 k-points, with a search for the band edges over many further k-points): 10 s on 16 vCPUs (AMD EPYC)."]}}